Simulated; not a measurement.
{"formula": "SrCa7Mn6Al2O20", "space_group": "P1", "property": "refractive index and optical absorption", "method": {"name": "r²SCAN+U by independent particles, moved to HSE06's gap, without excitons, local fields, phonons or spin–orbit coupling", "program": "dft", "known_error": "We have no test on magnets, and in our tests on 54 other crystals with direct gaps over 1.2 eV, it missed the refractive index measured below the gap by 3% on average."}, "notes": ["The onsets share the error of HSE06's gap. In our tests on 44 magnetic insulators of 3d metals, HSE06 missed the measured gap, mostly an edge of absorption, by 0.7 eV on average, and was usually too wide.", "The remaining notes are on the crystal's structure and ground state.", "In our tests on oxides, the gap in r²SCAN with a U missed measured ones by 0.5 eV on average, and was about as often too wide as too narrow.", "r²SCAN+U can choose the wrong magnetic order, or give one to a crystal that really has none."], "caution": "Some of these results are doubtful; see the notes after them.", "values": {"refractive_index_at_long_wavelengths": 2.06, "electronic_permittivity": 4.23, "refractive_index_at_589_nm": 2.18, "refractive_index_at_589_nm_by_polarisation": {"nearly perpendicular to the ab plane": 2.09, "at 5° from b": 2.18, "along a": 2.28}, "birefringence_at_long_wavelengths": 0.105, "birefringence_at_589_nm": 0.198, "abbe_number": null, "onset_of_direct_absorption_at_1_per_μm_eV": 2.4, "onset_above_band_gap_eV": 0.45, "onset_of_direct_absorption_at_10_per_μm_eV": 3.13, "direct_absorption_at_589_nm_per_μm": 0, "efficiency_of_an_ideal_solar_cell_0.5_μm_thick_by_direct_absorption_percent": 11.8}, "structure": {"cell": {"a": 7.543, "b": 7.628, "c": 7.578, "alpha": 90.18, "beta": 89.87, "gamma": 90.08}, "sites": [["Sr", "1a", 0.0006, -0.0043, -0.0044], ["Ca", "1a", -0.0006, 0.5312, 0.4675], ["Ca", "1a", 0.0001, 0.9868, 0.4767], ["Ca", "1a", 0.4981, 0.5098, 0.932], ["Ca", "1a", 0.4998, 0.9982, 0.4836], ["Ca", "1a", 0.5008, 0.526, 0.4659], ["Ca", "1a", 0.5015, 0.0193, 0.9687], ["Ca", "1a", 0.9991, 0.5222, 0.0219], ["Mn", "1a", 0.2543, 0.754, 0.7161], ["Mn", "1a", 0.2573, 0.755, 0.2243], ["Mn", "1a", 0.266, 0.2525, 0.2313], ["Mn", "1a", 0.7457, 0.7539, 0.7167], ["Mn", "1a", 0.7351, 0.2529, 0.2324], ["Mn", "1a", 0.7437, 0.755, 0.2251], ["Al", "1a", 0.2229, 0.2711, 0.7586], ["Al", "1a", 0.7775, 0.2724, 0.7595], ["O", "1a", 0.0002, 0.7703, 0.2552], ["O", "1a", 0.0002, 0.233, 0.2657], ["O", "1a", 0.2326, 0.7355, 0.9701], ["O", "1a", 0.2487, 0.0684, 0.6576], ["O", "1a", 0.2912, 0.4695, 0.6711], ["O", "1a", 0.2891, 0.0017, 0.2083], ["O", "1a", 0.2962, 0.7649, 0.4656], ["O", "1a", 0.3155, 0.2619, 0.9689], ["O", "1a", 0.2466, 0.5015, 0.242], ["O", "1a", 0.5001, 0.7844, 0.7571], ["O", "1a", 0.5004, 0.261, 0.3308], ["O", "1a", 0.7046, 0.7675, 0.4659], ["O", "1a", 0.7497, 0.0686, 0.6611], ["O", "1a", 0.712, 0.4699, 0.6685], ["O", "1a", 0.759, 0.5018, 0.2469], ["O", "1a", 0.6847, 0.2674, 0.9704], ["O", "1a", 0.7663, 0.7334, 0.9709], ["O", "1a", 0.7102, 0.0018, 0.2042], ["O", "1a", 1, 0.7526, 0.6866], ["O", "1a", 1.0004, 0.2998, 0.807]], "relaxed_in": "r²SCAN+U (U = 1.7 eV on Mn)", "starting_structure": "a calculated one from the Materials Project"}, "ground_state": {"method": "r²SCAN+U", "program": "dft", "energy_above_hull_meV_per_atom": 77, "magnetic_order": "ferrimagnetic"}, "notes_on_the_results": {"notes": ["Every transition is moved up by 1.34 eV, which makes the least direct gap 2.22 eV, as in HSE06. The band gap in HSE06 is 1.95 eV, and without phonons nothing is absorbed between the two.", "The transition across r²SCAN+U's least direct gap, at Γ, is forbidden or nearly so: its Kane energy 2|p|²/m is under 0.01 eV. No transition at that point up to 3.0 eV higher has a mean Kane energy of 1 eV.", "Some polarisation reaches 1 per μm at 2.38 eV, and at 2.73 eV all of them do, a spread of 0.36 eV. The first polarisation lies at 16° from a and the last at 4° from c, 85° apart.", "Up to 9 eV, the mean ε₂, smoothed by 0.1 eV, has peaks of 1.4 at 3.2 eV, 2.6 at 4.5 eV and 4.4 at 6.7 eV.", "The mean index rises by 0.1499 from 656 to 486 nm, for an Abbe number of 7.9, which doesn't count, since the crystal absorbs at or near those wavelengths.", "Sunlight (AM1.5G) offers 15.7 mA/cm² above the band gap of 1.95 eV, of which a film 500 nm thick on a mirror, with no reflection at its front, absorbs 7.9 by direct transitions. With only the radiative loss of a perfect absorber with that gap, a film's efficiency would be 11.8%. That is as uncertain as the absorption near the edge.", "The shift exceeds the gap that it corrects, so the strength of the absorption near the edge is uncertain. Where that absorption is strong, the index is uncertain too, even at long wavelengths. In a magnet one shift for all transitions is crude, and those within an ion's own shell, which colour many such crystals, are missing.", "The remaining notes are on the crystal's structure and ground state.", "The crystal's relaxation moved far from the starting structure.", "The crystal's structure is within 0.1 Å of space group Pm."]}, "run_times": {"this_property": ["HSE06 single point (36 atoms, 16 k-points, spin-polarised): 2.0 min on 16 vCPUs (Intel Xeon).", "r²SCAN+U single point with independent-particle optics (36 atoms, 96 k-points, 48-point k-mesh for the optics, 320 bands, k·p interpolation between the k-points, spin-polarised): 14 min on 16 vCPUs (Intel Xeon).", "r²SCAN+U single point with independent-particle optics (36 atoms, 96 k-points, 1 k-point for the optics, 115 empty bands, spin-polarised): 12 min on 16 vCPUs (Intel Xeon).", "Together these used 7.4 vCPU-hours."]}}